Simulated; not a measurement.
{"formula": "Nb4W2Mo3", "space_group": "P-3m1", "property": "relaxed structure and formation energy", "method": {"name": "r²SCAN", "program": "dft", "known_error": "On alloys and other crystals with few anions or none in our tests, it missed measured formation enthalpies by 0.05 eV per atom and volumes by 1.5% on average. Its competing phases and elements may have used any of our builds. Put on one zero, their energies agreed within 0.13 meV per atom in nine of ten, but about one magnetic run in fifty ended in another state."}, "notes": ["A learned potential took the relaxation's first steps, and DFT finished it. No distortion of lower symmetry was looked for, except any that an order of spins or orbitals brings, so the crystal may be unstable against one.", "The values with spin–orbit coupling rest on a further run, with no atom moved. All the others leave it out.", "The hull is built from a list of measured and predicted phases of these elements, in the same method. Most of those were relaxed by a learned potential and then loosely by DFT, which in a few left the potential's cell as it was.", "In our tests the cohesive energies of 22 transition metals missed by 0.4 eV per atom on average, and a compound carries its elements' errors in proportion.", "The states at the Fermi level are averaged over about 0.1 eV.", "A label such as Nb1 counts that element's sites, in the structure's order.", "The formation energy is relative to bcc Nb, bcc W and bcc Mo.", "Our list of phases has no other structure of this formula, so none was compared."], "structure": {"cell": {"a": 4.54, "c": 8.379}, "sites": [["Nb", "2c", 0, 0, 0.3306], ["Nb", "2d", "1/3", "2/3", 0.1104], ["W", "2d", "1/3", "2/3", 0.7725], ["Mo", "1a", 0, 0, 0], ["Mo", "2d", "1/3", "2/3", 0.4503]], "relaxed_in": "r²SCAN", "before_relaxation": {"source": "a calculated one from the Alexandria database", "space_group": "P-3m1", "cell": {"a": 4.562, "c": 8.431}, "sites": [["Nb", "2c", 0, 0, 0.3305], ["Nb", "2d", "1/3", "2/3", 0.1106], ["W", "2d", "1/3", "2/3", 0.7725], ["Mo", "1a", 0, 0, 0], ["Mo", "2d", "1/3", "2/3", 0.4504]]}}, "values": {"formation_energy_eV_per_atom": -0.09, "energy_above_hull_meV_per_atom": 19, "cohesive_energy_eV_per_atom": 6.6, "band_gap_eV": 0.0, "states_at_fermi_level_per_eV_per_atom": 0.5, "unenhanced_sommerfeld_coefficient_mJ_per_K2_per_mol_of_atoms": 1.18, "density_g_per_cm3": 11.41, "volume_Å3_per_atom": 16.62, "magnetic_order": "none", "formation_energy_with_spin_orbit_eV_per_atom": -0.083, "band_gap_with_spin_orbit_eV": 0.0, "states_at_fermi_level_with_spin_orbit_per_eV_per_atom": 0.51, "dimensions_of_bonding": 3, "is_polar": false, "nearest_neighbours_Å": {"W–Mo": 2.7, "Nb–W": 2.76, "Nb–Mo": 2.77}, "neighbours": {"Nb1": "3 W at 2.76 Å, 7 Mo (1 at 2.77, 3 at 2.81 and 3 at 3.20 Å) and 4 Nb (1 at 2.84 and 3 at 3.21 Å)", "Nb2": "4 Mo (3 at 2.78 and 1 at 2.85 Å), 4 W (3 at 2.80 and 1 at 2.83 Å) and 6 Nb at 3.21 Å", "W": "7 Mo (1 at 2.70, 3 at 3.22 and 3 at 3.24 Å) and 7 Nb (3 at 2.76, 3 at 2.80 and 1 at 2.83 Å)", "Mo1": "8 Nb (2 at 2.77 and 6 at 2.78 Å) and 6 W at 3.24 Å", "Mo2": "4 W (1 at 2.70 and 3 at 3.22 Å), 3 Mo at 2.75 Å and 7 Nb (3 at 2.81, 1 at 2.85 and 3 at 3.20 Å)"}, "lowest_mixture_of_other_formulas": [{"formula": "Nb3W2Mo3", "space_group": "Immm", "share_of_atoms": 0.566, "formation_energy_eV_per_atom": -0.117, "structure_is_by_analogy": true}, {"formula": "Nb5Mo4", "space_group": "P-3m1", "share_of_atoms": 0.273, "formation_energy_eV_per_atom": -0.125, "structure_is_by_analogy": true}, {"formula": "NbW", "space_group": "Fd-3m", "share_of_atoms": 0.162, "formation_energy_eV_per_atom": -0.058, "structure_is_from": "OQMD"}], "energy_above_that_mixture_meV_per_atom": 19}, "notes_on_the_results": {"notes": ["The relaxed crystal is itself among the listed phases, one from Alexandria.", "No lower state came from starting with parallel or opposed spins."]}, "run_times": {"relaxation_and_ground_state": ["The learned potential PET-MAD, first guess at the structure, which DFT may not use (9 atoms): 14 s on 4 vCPUs (Intel Xeon).", "r²SCAN single point, 12 runs: from 5 s (9 atoms, 288 k-points, light settings) to 46 s (18 atoms, 144 k-points, spin-polarised, light settings) on 4 vCPUs, summing to 3.7 min.", "r²SCAN relaxation (9 atoms, 320 k-points, 6 steps): 32 s on 4 vCPUs (Intel Xeon Platinum 8175M).", "r²SCAN single point with band energies (9 atoms, 375 k-points, bands at 208 k-points): 27 s on 4 vCPUs (Intel Xeon 6975P-C).", "r²SCAN single point with density of states (9 atoms, 196 k-points, 1,568-point k-mesh for the density of states): 17 s on 4 vCPUs (Intel Xeon 6975P-C).", "r²SCAN+SOC single point with density of states (9 atoms, 196 k-points, 1,568-point k-mesh for the density of states): 21 s on 16 vCPUs (AMD EPYC).", "Together these used 27 vCPU-minutes."]}}